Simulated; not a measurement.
{"formula": "Rb2PbF4", "space_group": "Pbam", "property": "relaxed structure and formation energy", "method": {"name": "r²SCAN", "program": "dft", "known_error": "On oxides and halides in our tests, it missed measured formation enthalpies by 0.07 eV per atom and volumes by 1% on average. Its competing phases and elements may have used any of our builds. Put on one zero, their energies agreed within 0.13 meV per atom in nine of ten, but about one magnetic run in fifty ended in another state."}, "notes": ["A learned potential took the relaxation's first steps, and DFT finished it. No distortion of lower symmetry was looked for, except any that an order of spins or orbitals brings, so the crystal may be unstable against one.", "The values with spin–orbit coupling rest on a further run, with no atom moved. All the others leave it out. In our tests on four compounds of Pb, formation energies lay 0.12 eV per atom below measured enthalpies on average without the coupling, and 0.03 below with it.", "The hull is built from a list of measured and predicted phases of these elements, in the same method. Most of those were relaxed by a learned potential and then loosely by DFT, which in a few left the potential's cell as it was.", "Without spin–orbit coupling, which lowers free atoms of Tl, Pb, Bi and Po, the cohesive energy is too high.", "A label such as F1 counts that element's sites, in the structure's order.", "The formation energy is relative to bcc Rb, fcc Pb and F₂ molecules.", "Our list of phases has no other structure of this formula, so none was compared.", "Without spin–orbit coupling, the gap in r²SCAN of a halide of Tl or Pb is typically about 10% too narrow.", "With spin–orbit coupling a gap in r²SCAN is usually too narrow, so it needn't be nearer the real one than the gap without."], "values": {"formation_energy_eV_per_atom": -2.738, "energy_above_hull_meV_per_atom": 20, "cohesive_energy_eV_per_atom": 3.86, "band_gap_eV": 4.09, "gap_is_direct": false, "least_direct_gap_eV": 4.71, "density_g_per_cm3": 5.02, "volume_Å3_per_atom": 21.44, "magnetic_order": "none", "formation_energy_with_spin_orbit_eV_per_atom": -2.686, "band_gap_with_spin_orbit_eV": 3.8, "least_direct_gap_with_spin_orbit_eV": 4.42, "dimensions_of_bonding": 3, "is_polar": false, "nearest_neighbours_Å": {"Pb–F": 2.41, "Rb–F": 2.79}, "neighbours": {"Rb": "7 F at 2.79 to 3.24 Å", "Pb": "6 F (2 at 2.41 and 4 at 2.51 Å) [PbF₆ octahedron, angles 77 to 103°]", "F1": "2 Pb at 2.51 Å (103° apart) and 3 Rb (1 at 2.81, 1 at 2.96 and 1 at 3.24 Å)", "F2": "1 Pb at 2.41 Å and 4 Rb at 2.79 Å"}, "shortest_distances_of_other_pairs_Å": {"Rb–Rb": 3.74, "Pb–Pb": 3.92}, "lowest_mixture_of_other_formulas": [{"formula": "Rb3PbF5", "space_group": "Pnma", "share_of_atoms": 0.643, "formation_energy_eV_per_atom": -2.786, "structure_is_by_analogy": true}, {"formula": "RbPbF3", "space_group": "Pnma", "share_of_atoms": 0.357, "formation_energy_eV_per_atom": -2.706, "structure_is_by_analogy": true}], "energy_above_that_mixture_meV_per_atom": 20}, "structure": {"cell": {"a": 6.813, "b": 11.238, "c": 3.921}, "sites": [["Rb", "4g", 0.064, 0.3189, 0], ["Pb", "2b", 0, 0, 0.5], ["F", "4g", 0.2162, 0.046, 0], ["F", "4h", 0.1456, 0.8044, 0.5]], "relaxed_in": "r²SCAN", "before_relaxation": {"source": "a calculated one from the Alexandria database", "space_group": "Pbam", "cell": {"a": 6.864, "b": 11.708, "c": 3.936}, "sites": [["Rb", "4g", 0.0626, 0.3204, 0], ["Pb", "2b", 0, 0, 0.5], ["F", "4g", 0.2209, 0.0427, 0], ["F", "4h", 0.1395, 0.8083, 0.5]]}}, "notes_on_the_results": {"notes": ["Through its 6 F, Pb shares edges with 2 Pb. That count leaves out Rb.", "The relaxed crystal is itself among the listed phases, one from Alexandria.", "No moments survive from a start with parallel spins.", "The band gap is indirect, from a point near k = (0.2, 0, 0.5) to the zone-boundary point k = (0.5, 0.5, 0). The least direct gap lies at the zone-boundary point k = (0.5, 0.5, 0). Here k is in the reciprocal axes of the conventional cell."]}, "run_times": {"relaxation_and_ground_state": ["The learned potential PET-MAD, first guess at the structure, which DFT may not use (14 atoms): 14 s on 4 vCPUs (AMD EPYC).", "r²SCAN single point, 3 runs (14 atoms): from 10 s (24 k-points) to 18 s (120 k-points) on 4 vCPUs, summing to 45 s.", "r²SCAN relaxation (14 atoms, 30 k-points, 4 steps): 10 s on 4 vCPUs (AMD EPYC).", "r²SCAN single point with band energies (14 atoms, 30 k-points, bands at 74 k-points): 9 s on 16 vCPUs (AMD EPYC).", "r²SCAN single point with band energies (14 atoms, 30 k-points, bands at 26 k-points): 12 s on 4 vCPUs (Intel Xeon).", "r²SCAN+SOC single point with band energies, 2 runs (14 atoms, 24 k-points): 9 s (bands at 13 k-points) and 14 s (with a search for the band edges over many further k-points) on 16 vCPUs.", "Together these used 14 vCPU-minutes."]}}